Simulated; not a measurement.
{"formula": "NbNi14Zn", "space_group": "P4/mmm", "property": "magnetocrystalline anisotropy and orbital moments", "method": {"name": "r²SCAN with spin–orbit coupling, in the projected form, by second variation, summed by tetrahedra, without the spins' canting", "program": "dft", "known_error": "On 20 ferromagnetic metals in our tests, given their measured structures and orders, it had the measured easy direction for 16 and the anisotropy constant within a factor of two for 10, but another order can reverse its sign. r²SCAN has no unique form for spins that can tilt. On 60 random magnets with small cells, in the DFT code but with smearing, older PAW data and coarser k-meshes, the spin–orbit part in its multicollinear form, which we trust less, differed from the projected form's by a median of 21%, and had the other sign for 6."}, "notes": ["The anisotropy field is 2K/M, the magnetic hardness is √(K/μ₀M²), and the bound on the energy product is for a coercivity as large as that field.", "The anisotropy is for 0 K, and includes the dipolar energy. We haven't tested the orbital moments against measurements.", "An element's sites are numbered as they come in the structure.", "The remaining notes are on the crystal's structure and ground state.", "r²SCAN can give a metal moments that are too large, or that the real one lacks, and can choose the wrong order."], "values": {"anisotropy_constant_MJ_per_m3": 0.43, "anisotropy_energy_meV_per_magnetic_atom": 0.04, "easy_axis": "c", "direction_is_clear_of_the_k_point_error": true, "anisotropy_field_T": 2.3, "magnetic_hardness_parameter": 1.59, "bound_on_the_energy_product_kJ_per_m3": 43, "spin_magnetisation_T": 0.46, "orbital_moments_μB": {"spins along c": {"Nb": -0.005, "Ni1": 0.083, "Ni2": 0.083, "Ni3": 0.044, "Ni4": 0.007, "Ni5": 0.037}, "spins along a": {"Nb": -0.004, "Ni1": 0.081, "Ni2": 0.09, "Ni3": 0.05, "Ni4": 0.014, "Ni5": 0.031}}}, "structure": {"cell": {"a": 5.004, "c": 7.061}, "sites": [["Nb", "1a", 0, 0, 0], ["Ni", "1b", 0, 0, 0.5], ["Ni", "1d", 0.5, 0.5, 0.5], ["Ni", "2e", 0, 0.5, 0.5], ["Ni", "2f", 0, 0.5, 0], ["Ni", "8r", 0.2515, 0.2515, 0.2583], ["Zn", "1c", 0.5, 0.5, 0]], "relaxed_in": "r²SCAN", "starting_structure": "a calculated one from the Alexandria database"}, "ground_state": {"method": "r²SCAN", "program": "dft", "energy_above_hull_meV_per_atom": 53, "magnetic_order": "ferromagnetic"}, "notes_on_the_results": {"notes": ["Spin–orbit coupling is added to the collinear state by second variation. In r²SCAN the spin moments within atomic spheres are Nb −0.14, Ni1 1.02, Ni2 0.79, Ni3 0.76, Ni4 0.21, Ni5 0.53 μB.", "The easy axis is c. Spins at right angles to it, along a, cost 0.0396 meV per magnetic atom more, so K = 0.43 MJ/m³, to within about 0.07 from the k-points and how they are summed.", "In meV per magnetic atom, the energy along a less that along c is made of +0.0287 from spin–orbit coupling in second variation with smearing, +0.0132 from removing the smearing and −0.0023 from the dipolar fields between the atoms (without a sample's shape). Half the change in each element's spin–orbit energy is Nb −0.0032, Ni +0.0318, Zn −0.0002. That splits what two elements cause together equally between them, and would add up to the first part if second order were exact.", "Orbital moments are means over a site's atoms, projected on orthogonalised (Löwdin) atomic orbitals, in second variation, and positive where parallel to the atom's spin.", "The dipolar part is summed over the spin density of the run without spin–orbit coupling. It leaves out each atom's field on itself, taking an atom to be all the points that lie nearest to it.", "In its projected form, r²SCAN sees the spin density only along the direction that is being tested, so a tilt of the spins away from that direction has no exchange field. Symmetry lets the spins cant when they lie along some of these directions. The projected form leaves out the energy of that canting, which can exceed the whole anisotropy, and reverse its sign.", "The finest k-mesh has 5,832 points. The directions' energies are summed on it by tetrahedra, which have no smearing but converge more slowly with the k-mesh. The density, the spin and orbital moments and the elements' shares have a Gaussian smearing of 0.1 eV. The PAW data and the cutoff, of 528 eV, are the defaults of the DFT code."]}, "run_times": {"this_property": ["r²SCAN single point (16 atoms, 216 k-points, spin-polarised): 28 s on 8 vCPUs (Intel Xeon).", "NumPy and SciPy, dipolar sum over the spin density: 6 s on 8 vCPUs (Intel Xeon).", "r²SCAN single point with force-theorem magnetic anisotropy, continued from the converged state, 2 runs (16 atoms, 216 k-points, spin-polarised): 3.6 min (1,728-point k-mesh for the non-self-consistent bands) and 7.3 min (5,832-point k-mesh for the non-self-consistent bands) on 8 vCPUs (Intel Xeon).", "Together these used 91 vCPU-minutes."]}}